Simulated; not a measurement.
{"formula": "AlMoO3", "space_group": "P2_1/m", "property": "infrared spectrum", "method": {"name": "r²SCAN+U (U = 2.7 eV on Mo), from the harmonic vibrations at Γ and the Born charges, with those charges from Berry phases, and with the electronic permittivity in HSE06", "program": "our DFT code", "known_error": "In our tests of r²SCAN on 200 measured infrared and Raman lines of 41 crystals, half of the frequencies were within 1.6% and nine in ten within 7%, soft ones worst, but no intensity was compared with a measurement; none of those tests was on a magnet."}, "notes": ["In our tests HSE06's electronic permittivity was 5% below the measured one in MnO, and 7 to 25% below PBEsol+U's in four oxides.", "By symmetry, the optical modes are 10Ag + 5Bg, seen in Raman spectra alone; and 4Au + 8Bu, seen in infrared spectra alone.", "Only a few kinds of bond are examined in naming a mode's motion, so it may also stretch others.", "The lines are at their harmonic, transverse frequencies. Stability away from Γ wasn't calculated. Intensities are areas, averaged over directions and for a mole of the formula as it's written. A relative one has the largest as 100, and is null where symmetry forbids the line. Brackets give the direction of the field that is absorbed. Only the main shares of the kinetic energy are given.", "The remaining notes are on the crystal's structure and ground state.", "In r²SCAN+U, our DFT code puts Mo₂O₃, of which our lists have no measured sample, 0.2 eV per Mo below a mixture of Mo and MoO₂, with the metal at its fitted energy. VASP, whose U acts on other orbitals, puts it 0.1 eV above. So the energy of a reaction in which trivalent Mo changes its valence is unsure by a few tenths of an eV per Mo, which can bear on the energy above the hull.", "The gap in r²SCAN+U may be too narrow, but a U on Mo or W can also open a gap in a crystal that is really a metal.", "r²SCAN+U can choose the wrong magnetic order, or give one to a crystal that really has none."], "caution": "The crystal's structure or ground state is in some doubt; see the notes after the results.", "structure": {"cell": {"a": 5.122, "b": 3.305, "c": 7.214, "beta": 102.64}, "sites": [["Al", "2e", -0.0018, 0.25, 0.1674], ["Mo", "2e", 0.5034, 0.25, 0.6748], ["O", "2e", 0.261, 0.25, 0.391], ["O", "2e", 0.6933, 0.25, 0.2356], ["O", "2e", 0.8741, 0.25, 0.891]], "relaxed_in": "r²SCAN+U (U = 2.7 eV on Mo)", "starting_structure": "a calculated one from the Alexandria database"}, "values": {"infrared_active_lines": 12, "strongest_line_cm-1": 486, "its_intensity_km_per_mol": 1133, "total_intensity_km_per_mol": 3847, "highest_polar_longitudinal_frequency_cm-1": 915, "lines": [{"frequency_cm-1": 99, "symmetry": "Ag", "relative_intensity": null, "raman_active": true, "kinetic_energy": "Mo 59%, O 29%"}, {"frequency_cm-1": 125, "symmetry": "Bg", "relative_intensity": null, "raman_active": true, "kinetic_energy": "Mo 77%, O 20%"}, {"frequency_cm-1": 181, "symmetry": "Ag", "relative_intensity": null, "raman_active": true, "kinetic_energy": "Mo 73%, O 26%"}, {"frequency_cm-1": 241, "symmetry": "Au (∥ b)", "relative_intensity": 0, "raman_active": false, "kinetic_energy": "Al 50%, Mo 27%, O 23%"}, {"frequency_cm-1": 260, "symmetry": "Bu (⊥ b)", "relative_intensity": 2, "raman_active": false, "kinetic_energy": "O 63%, Mo 24%"}, {"frequency_cm-1": 273, "symmetry": "Ag", "relative_intensity": null, "raman_active": true, "kinetic_energy": "O 57%, Mo 39%"}, {"frequency_cm-1": 281, "symmetry": "Bu (⊥ b)", "relative_intensity": 3, "raman_active": false, "kinetic_energy": "O 60%, Al 28%"}, {"frequency_cm-1": 335, "symmetry": "Bg", "relative_intensity": null, "raman_active": true, "kinetic_energy": "Al 73%, O 18%"}, {"frequency_cm-1": 335, "symmetry": "Ag", "relative_intensity": null, "raman_active": true, "kinetic_energy": "O 65%, Al 30%"}, {"frequency_cm-1": 356, "symmetry": "Bu (⊥ b)", "relative_intensity": 8, "raman_active": false, "kinetic_energy": "O 50%, Mo 30%, Al 21%"}, {"frequency_cm-1": 386, "symmetry": "Ag", "relative_intensity": null, "raman_active": true, "kinetic_energy": "O 64%, Al 35%"}, {"frequency_cm-1": 442, "symmetry": "Ag", "relative_intensity": null, "raman_active": true, "kinetic_energy": "O 45%, Al 35%, Mo 21%"}, {"frequency_cm-1": 446, "symmetry": "Au (∥ b)", "relative_intensity": 66, "raman_active": false, "kinetic_energy": "O 85%"}, {"frequency_cm-1": 447, "symmetry": "Bg", "relative_intensity": null, "raman_active": true, "kinetic_energy": "O 81%"}, {"frequency_cm-1": 460, "symmetry": "Bu (⊥ b)", "relative_intensity": 23, "raman_active": false, "kinetic_energy": "O 85%"}, {"frequency_cm-1": 465, "symmetry": "Au (∥ b)", "relative_intensity": 18, "raman_active": false, "kinetic_energy": "O 95%"}, {"frequency_cm-1": 472, "symmetry": "Bg", "relative_intensity": null, "raman_active": true, "kinetic_energy": "O 94%"}, {"frequency_cm-1": 486, "symmetry": "Bu (⊥ b)", "relative_intensity": 100, "raman_active": false, "kinetic_energy": "O 54%, Al 43%", "motion": "stretches Al–O"}, {"frequency_cm-1": 508, "symmetry": "Ag", "relative_intensity": null, "raman_active": true, "kinetic_energy": "O 58%, Al 41%"}, {"frequency_cm-1": 565, "symmetry": "Bu (⊥ b)", "relative_intensity": 15, "raman_active": false, "kinetic_energy": "O 61%, Al 37%"}, {"frequency_cm-1": 609, "symmetry": "Au (∥ b)", "relative_intensity": 38, "raman_active": false, "kinetic_energy": "O 69%, Al 31%", "motion": "stretches Al–O"}, {"frequency_cm-1": 629, "symmetry": "Ag", "relative_intensity": null, "raman_active": true, "kinetic_energy": "O 84%, Al 16%", "motion": "stretches Al–O"}, {"frequency_cm-1": 669, "symmetry": "Ag", "relative_intensity": null, "raman_active": true, "kinetic_energy": "O 98%", "motion": "stretches Al–O"}, {"frequency_cm-1": 680, "symmetry": "Bu (⊥ b)", "relative_intensity": 6, "raman_active": false, "kinetic_energy": "O 96%", "motion": "stretches Al–O"}, {"frequency_cm-1": 694, "symmetry": "Bg", "relative_intensity": null, "raman_active": true, "kinetic_energy": "O 87%", "motion": "stretches Al–O"}, {"frequency_cm-1": 796, "symmetry": "Bu (⊥ b)", "relative_intensity": 60, "raman_active": false, "kinetic_energy": "O 75%, Al 25%", "motion": "stretches Al–O"}, {"frequency_cm-1": 828, "symmetry": "Ag", "relative_intensity": null, "raman_active": true, "kinetic_energy": "O 75%, Al 24%", "motion": "stretches Al–O"}]}, "ground_state": {"method": "r²SCAN+U", "program": "our DFT code", "energy_above_hull_meV_per_atom": 89, "magnetic_order": "antiferromagnetic"}, "notes_on_the_results": {"notes": ["The Born charges, as means over directions and each element's atoms, are 3.08 for Al, 3.03 for Mo and −2.04 for O. A line's dipole needn't follow from the mean Born charges, since their principal values run from 2.26 to 4.14 for Mo and from −2.93 to −1.01 for O.", "The remaining notes are on the crystal's structure and ground state.", "A U works against bonds between atoms of Mo or W, and favours moments in their place. In this crystal, atoms of Mo or W have moments, and their polyhedra share edges or faces. Not all such neighbours really bond. But if these do, their moments, their couplings and the gap may be false, and a form with shorter bonds may be more stable. An oxide may also seem much more stable than it is: of 36 with such moments, the U lowered the energy above the hull in 28, and by over 100 meV per atom in 11."]}, "run_times": {"this_property": ["Our DFT code, r²SCAN+U finite-difference Γ-point phonons with their ground state (20 atoms, 48 k-points, spin-polarised): 1.9 min on 16 vCPUs (AMD EPYC).", "Our DFT code, r²SCAN+U single point with Berry-phase polarisation, 21 runs (20 atoms, 70 k-points, spin-polarised): 10 to 27 s each on 16 vCPUs, summing to 5.6 min.", "Our DFT code, HSE06 single point (20 atoms, 15 k-points, spin-polarised): 17 s on 16 vCPUs (AMD EPYC).", "Our DFT code, HSE06 DFPT permittivity and Born charges with their ground state (20 atoms, 15 k-points, further k-points of its own for the field's response, spin-polarised): 3.4 min on 16 vCPUs (AMD EPYC).", "Together these used 3.0 vCPU-hours."]}}